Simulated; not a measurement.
{"material": "amorphous Y₀.₇Nb₀.₃O₁.₈ on 4H-SiC", "family": "amorphous insulators on GaN and silicon carbide", "design": {"channel": "4H-SiC", "host": "Y", "guest": "Nb", "share": 0.3, "nitrogen": 0}, "what": "one cell of amorphous Y₀.₇Nb₀.₃O₁.₈", "formula": "Nb11Y25O65", "method": "Quenched from the melt with the learned potential PET-MAD, which also gave the vibrations, and relaxed with its cell in r²SCAN (our DFT code). The gap with vibrations is from one snapshot, so its difference from the gap at rest is noisy. A gap is at Γ. It passes over one filled level for every 20 anions, and up to as many empty ones that are spread over fewer than ten atoms. The optical permittivity is from r²SCAN in VASP.", "check_against_measurements": {"summary": "Barriers for holes were compared with 18 photoemission values from three groups, mostly of simple oxides on GaN. A change of insulator within one group's values was 0.63 eV off, against 1.03 eV for predicting no change, but among the metal oxides alone it was hardly better than predicting no change. Barriers for electrons failed the same check (1.6 eV off, no better than no change), and oxynitrides, the interface's own dipole and the other properties are unchecked.", "properties": {"barrier for holes": {"bar": "missed, with an error in a change of 0.63 eV, where 0.5 was allowed and predicting no change gives 1.03", "least_change_taken_as_resolved": "0.65 eV"}}, "failed": {"barrier for electrons": "an error in a change of 1.63 eV, against a bar of 0.50 and 1.60 for predicting no change"}}, "known_limit": "Against 12 measured cases on GaN and SiC, ten of this method's conduction edges were within about 0.8 eV, as often high as low. MgO's was about 3 eV too low, and that of an oxide of Al and Ti 1.5 eV too high. So a change in the barrier for electrons between insulators was no better than predicting none.", "caveats": ["By our own rule, a cell is partly crystallised if its cations' strongest Bragg peak is over half a perfect crystal's. Glassy ones have 0.15 to 0.4 of it, and some lie between.", "The hybrid's gaps of these glasses can miss those of real films by about 2 eV either way. Silica's is 9.9 eV against a measured 8.9 (Afanas'ev and Stesmans, 2000), and MgO's barriers on GaN are 2.3 eV for holes and 0.1 for electrons, against a measured 1.2 and 2.8 (Supardan and colleagues, 2019)."], "quench_ps": 13.8, "partly_crystallised": false, "density_g_cm3": 4.591, "optical_permittivity_zz": 3.854, "gap_ev": {"r2scan": 3.633, "hse06": 4.692, "dielectric_dependent_pbe0": 5.545, "dielectric_dependent_pbe0_with_vibrations": 5.286}, "cations": {"Nb": {"anions_around": 5.091, "median_bond_angstrom": 1.921}, "Y": {"anions_around": 6.52, "median_bond_angstrom": 2.3}}, "largest_force_left_ev_angstrom": 0.054, "structure_from_learned_potential": {"lattice_angstrom": [[11.581, 0.0, 0.0], [0.0, 11.581, 0.0], [0.0, 0.0, 11.581]], "sites_fractional": [["O", 0.8687, 0.019, 0.3884], ["O", 0.1267, 0.0543, 0.6055], ["O", 0.3059, 0.1416, 0.1129], ["O", 0.5543, 0.0576, 0.3595], ["Y", 0.5519, 0.6702, 0.4446], ["O", 0.248, 0.7486, 0.9257], ["O", 0.9012, 0.7416, 0.8813], ["O", 0.3107, 0.9696, 0.3673], ["O", 0.3172, 0.3818, 0.0569], ["Nb", 0.7207, 0.1685, 0.7907], ["Nb", 0.4158, 0.8356, 0.9553], ["O", 0.7228, 0.4199, 0.6568], ["O", 0.6284, 0.5241, 0.9661], ["Nb", 0.6754, 0.4733, 0.278], ["O", 0.522, 0.2941, 0.4586], ["O", 0.7295, 0.755, 0.5267], ["Nb", 0.7654, 0.6208, 0.9372], ["O", 0.4793, 0.8205, 0.3235], ["O", 0.2915, 0.2496, 0.5971], ["O", 0.4562, 0.7222, 0.0742], ["Y", 0.7004, 0.2925, 0.5261], ["Y", 0.0922, 0.6539, 0.5378], ["O", 0.5462, 0.4157, 0.1842], ["Y", 0.4387, 0.5266, 0.067], ["O", 0.7494, 0.8747, 0.7778], ["Y", 0.9453, 0.8197, 0.2103], ["Y", 0.0547, 0.8055, 0.9684], ["Y", 0.8773, 0.1975, 0.274], ["O", 0.4592, 0.3651, 0.6785], ["O", 0.1308, 0.8899, 0.1969], ["Y", 0.199, 0.2948, 0.1833], ["O", 0.8141, 0.176, 0.657], ["O", 0.5152, 0.8454, 0.5431], ["Y", 0.2222, 0.3521, 0.8971], ["Nb", 0.1903, 0.0217, 0.1137], ["O", 0.0761, 0.1914, 0.4085], ["Nb", 0.2544, 0.5616, 0.3322], ["Y", 0.6058, 0.7917, 0.176], ["Y", 0.0317, 0.3797, 0.4191], ["Y", 0.5054, 0.2358, 0.278], ["O", 0.5545, 0.6107, 0.6244], ["Y", 0.7983, 0.5733, 0.5892], ["O", 0.33, 0.9188, 0.0934], ["O", 0.0083, 0.6802, 0.1108], ["Y", 0.2346, 0.1236, 0.467], ["Y", 0.5837, 0.4795, 0.7684], ["Y", 0.7499, 0.9401, 0.9554], ["Y", 0.6934, 0.3294, 0.0532], ["O", 0.9444, 0.7013, 0.6524], ["O", 0.9151, 0.9215, 0.0566], ["O", 0.9695, 0.3516, 0.2493], ["O", 0.7001, 0.3012, 0.2972], ["O", 0.7909, 0.4902, 0.173], ["O", 0.763, 0.8342, 0.2928], ["O", 0.8846, 0.9292, 0.5961], ["O", 0.1945, 0.488, 0.48], ["O", 0.4066, 0.0608, 0.5661], ["O", 0.1612, 0.5277, 0.8455], ["O", 0.0447, 0.8952, 0.7883], ["O", 0.6049, 0.6255, 0.2601], ["Y", 0.1899, 0.0423, 0.7803], ["Nb", 0.9074, 0.8314, 0.7351], ["O", 0.3947, 0.5207, 0.8634], ["O", 0.1199, 0.1991, 0.8425], ["Y", 0.4632, 0.1001, 0.9813], ["O", 0.1288, 0.9997, 0.9693], ["O", 0.3569, 0.9649, 0.8716], ["O", 0.461, 0.7489, 0.8265], ["O", 0.0763, 0.1327, 0.1598], ["O", 0.7297, 0.7489, 0.0362], ["O", 0.5957, 0.176, 0.6622], ["O", 0.6763, 0.3055, 0.8643], ["O", 0.8743, 0.269, 0.457], ["O", 0.3178, 0.2813, 0.3395], ["O", 0.7205, 0.6327, 0.7795], ["O", 0.5679, 0.1953, 0.0964], ["O", 0.3112, 0.6161, 0.1906], ["O", 0.8708, 0.5071, 0.9595], ["O", 0.1445, 0.4684, 0.2559], ["Nb", 0.4339, 0.2035, 0.6738], ["Y", 0.306, 0.8062, 0.2406], ["O", 0.9634, 0.7833, 0.4106], ["O", 0.5525, 0.9183, 0.018], ["O", 0.8397, 0.224, 0.0873], ["O", 0.6182, 0.0639, 0.8638], ["Y", 0.5984, 0.7783, 0.6986], ["O", 0.0821, 0.3428, 0.0263], ["Y", 0.9888, 0.1706, 0.9829], ["Nb", 0.8315, 0.8631, 0.4441], ["Y", 0.9843, 0.485, 0.1161], ["Nb", 0.2782, 0.6281, 0.815], ["O", 0.4075, 0.5481, 0.3969], ["O", 0.3737, 0.1896, 0.8234], ["O", 0.2421, 0.6685, 0.6655], ["O", 0.9585, 0.53, 0.503], ["Nb", 0.4598, 0.9601, 0.4382], ["O", 0.843, 0.0959, 0.8766], ["O", 0.199, 0.705, 0.378], ["Y", 0.3749, 0.3945, 0.5038], ["Y", 0.9527, 0.1089, 0.5432], ["O", 0.6921, 0.5091, 0.4369]]}, "structure_after_r2scan": {"lattice_angstrom": [[11.373, 0.027, -0.068], [0.027, 11.63, 0.025], [-0.068, 0.025, 11.716]], "sites_fractional": [["O", 0.8671, 0.0175, 0.3904], ["O", 0.1281, 0.058, 0.608], ["O", 0.306, 0.1399, 0.1147], ["O", 0.5555, 0.0581, 0.3591], ["Y", 0.555, 0.6703, 0.442], ["O", 0.2459, 0.7481, 0.9273], ["O", 0.8988, 0.7447, 0.8808], ["O", 0.309, 0.97, 0.3666], ["O", 0.3171, 0.3829, 0.0584], ["Nb", 0.7218, 0.1687, 0.7919], ["Nb", 0.4125, 0.8344, 0.9551], ["O", 0.7248, 0.421, 0.6602], ["O", 0.6268, 0.5219, 0.9654], ["Nb", 0.6776, 0.4714, 0.2784], ["O", 0.5291, 0.3, 0.4494], ["O", 0.7304, 0.754, 0.5267], ["Nb", 0.7638, 0.6203, 0.9369], ["O", 0.4814, 0.8219, 0.322], ["O", 0.2915, 0.2496, 0.5929], ["O", 0.4572, 0.7224, 0.072], ["Y", 0.7025, 0.2955, 0.5307], ["Y", 0.0936, 0.6535, 0.5354], ["O", 0.5437, 0.4165, 0.1854], ["Y", 0.4389, 0.5278, 0.0678], ["O", 0.7457, 0.8739, 0.7741], ["Y", 0.9461, 0.8176, 0.2135], ["Y", 0.0525, 0.8073, 0.972], ["Y", 0.8841, 0.1949, 0.2745], ["O", 0.4626, 0.3617, 0.6745], ["O", 0.1288, 0.8926, 0.199], ["Y", 0.197, 0.2956, 0.1841], ["O", 0.8186, 0.1791, 0.6616], ["O", 0.512, 0.8431, 0.5406], ["Y", 0.2198, 0.357, 0.8996], ["Nb", 0.1879, 0.0231, 0.1156], ["O", 0.0719, 0.1878, 0.4059], ["Nb", 0.2562, 0.5636, 0.3314], ["Y", 0.6078, 0.7905, 0.1755], ["Y", 0.0327, 0.3789, 0.4202], ["Y", 0.5057, 0.2346, 0.2754], ["O", 0.5547, 0.609, 0.6216], ["Y", 0.7991, 0.5733, 0.5917], ["O", 0.3261, 0.9163, 0.0913], ["O", 0.0104, 0.6811, 0.1123], ["Y", 0.2338, 0.1226, 0.4663], ["Y", 0.5821, 0.4796, 0.7677], ["Y", 0.7489, 0.9365, 0.9519], ["Y", 0.692, 0.3283, 0.0568], ["O", 0.9476, 0.7005, 0.6547], ["O", 0.9116, 0.917, 0.0604], ["O", 0.9755, 0.3504, 0.2497], ["O", 0.704, 0.3016, 0.2864], ["O", 0.7921, 0.492, 0.1721], ["O", 0.7634, 0.8314, 0.2947], ["O", 0.8837, 0.9284, 0.596], ["O", 0.1968, 0.4883, 0.4766], ["O", 0.4112, 0.0618, 0.5632], ["O", 0.1551, 0.5315, 0.8476], ["O", 0.0439, 0.898, 0.7905], ["O", 0.606, 0.6243, 0.2589], ["Y", 0.1865, 0.0462, 0.7842], ["Nb", 0.9075, 0.831, 0.7343], ["O", 0.3913, 0.517, 0.8615], ["O", 0.1191, 0.2043, 0.8446], ["Y", 0.4624, 0.099, 0.9803], ["O", 0.1236, 0.0049, 0.9721], ["O", 0.353, 0.9646, 0.8727], ["O", 0.4574, 0.7478, 0.8271], ["O", 0.0733, 0.1346, 0.1619], ["O", 0.7289, 0.7457, 0.0356], ["O", 0.5976, 0.175, 0.6613], ["O", 0.6803, 0.3042, 0.8665], ["O", 0.8736, 0.2697, 0.4568], ["O", 0.3164, 0.2777, 0.3403], ["O", 0.7185, 0.6324, 0.7801], ["O", 0.5655, 0.1959, 0.0955], ["O", 0.3129, 0.6189, 0.1917], ["O", 0.8744, 0.5103, 0.959], ["O", 0.1473, 0.4707, 0.2533], ["Nb", 0.4324, 0.2009, 0.6739], ["Y", 0.3053, 0.8069, 0.2404], ["O", 0.9672, 0.783, 0.4134], ["O", 0.5526, 0.9182, 0.0173], ["O", 0.8399, 0.2222, 0.0895], ["O", 0.616, 0.0652, 0.8628], ["Y", 0.5935, 0.7759, 0.6962], ["O", 0.0802, 0.3445, 0.0276], ["Y", 0.9882, 0.1742, 0.984], ["Nb", 0.8324, 0.8623, 0.4449], ["Y", 0.9856, 0.4869, 0.1175], ["Nb", 0.2755, 0.6289, 0.8158], ["O", 0.4117, 0.5467, 0.3957], ["O", 0.3724, 0.188, 0.8215], ["O", 0.2405, 0.6674, 0.6673], ["O", 0.9595, 0.528, 0.5049], ["Nb", 0.4607, 0.9602, 0.4363], ["O", 0.845, 0.0924, 0.8777], ["O", 0.2004, 0.7065, 0.3774], ["Y", 0.3782, 0.393, 0.5009], ["Y", 0.9511, 0.1083, 0.5437], ["O", 0.6966, 0.5075, 0.4357]]}, "run_times": ["r²SCAN and HSE06 on the channel's crystal in our DFT code (8 atoms): 8 s on 16 vCPUs (Intel Xeon).", "melt, quench and vibrations of the glass with PET-MAD, 6 runs (101 atoms): 1,978 to 2,831 s each on 4 vCPUs (AMD EPYC).", "r²SCAN relaxation of the glass in our DFT code, 6 runs (101 atoms): 98 to 548 s each on 16 vCPUs (AMD EPYC, Intel Xeon).", "levels of the glass in our DFT code, once with HSE06 and twice with dielectric-dependent PBE0, 6 runs (101 atoms): 215 to 420 s each on 16 vCPUs (AMD EPYC, Intel Xeon).", "melt and quench of the insulator on the channel with PET-MAD, 10 runs (275 atoms): 1,303 to 2,645 s each on 16 vCPUs (AMD EPYC).", "r²SCAN relaxation of the stack in our DFT code, 10 runs (371 atoms): 199 to 334 s each on 16 vCPUs (AMD EPYC, Intel Xeon)."]}